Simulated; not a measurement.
{"formula": "Mo3S4", "space_group": "R-3", "property": "phonon spectrum", "method": {"name": "harmonic phonons by finite displacements in r²SCAN", "program": "The DFT code for the forces and phonopy 4.13 for the interpolation, with our own scripts for the force constants and sums", "known_error": "In our tests on crystals that r²SCAN makes metals without moments, the entropy at 298 K was typically 2% from the measured one and at worst 13% too low (13 crystals), the highest optical frequency at Γ, without any longitudinal shift, typically 4% and at worst 14% (14), and the zone's boundary wasn't tested."}, "notes": ["The force constants are from frozen waves at 4 distinct wavevectors, on a superlattice that is at least 12 Å across.", "The electrons are smeared by 0.15 eV, which weakens any anomaly that comes from the Fermi surface.", "The sums over the modes are given whether or not the crystal survives to each temperature, and leave out anharmonicity, thermal expansion and the electrons' part.", "The k-points can move a metal's low modes far: in our tests a denser mesh raised one by half in one metal, and made a large imaginary one real in another.", "An instability that the Fermi surface causes between the calculated wavevectors could be missed, as could a weak one to a uniform strain.", "The Debye temperature is that of a Debye spectrum with the same mean frequency, and can lie far from the usual one, which rests on the sound waves.", "The dispersion's lines are in the reciprocal axes of the conventional cell, and run from Γ up to the wave that doubles the primitive cell. A point with * is interpolated, which is least sure for the lowest branches, and can make a real mode imaginary.", "Wavevectors q are in the reciprocal axes of the conventional cell."], "values": {"has_imaginary_modes": false, "highest_frequency_cm-1": 407, "optical_frequencies_at_gamma_cm-1": [105, 105, 128, 134, 134, 148, 148, 161, 173, 184, 184, 202, 202, 223, 225, 261, 261, 262, 262, 284, 284, 285, 292, 295, 295, 308, 325, 326, 326, 334, 334, 367, 380, 380, 387, 387, 392, 406, 406], "frequencies_at_zone_boundary_cm-1": {"q = (1/2, 0, 1/2)": [44, 45, 88, 94, 107, 117, 132, 139, 142, 163, 164, 166, 177, 180, 193, 206, 223, 223, 256, 257, 268, 269, 282, 285, 288, 288, 292, 294, 312, 316, 326, 330, 337, 340, 370, 375, 382, 388, 389, 389, 404, 406], "q = (0, 1/2, 1)": [72, 79, 82, 96, 98, 118, 118, 144, 144, 160, 164, 170, 174, 175, 179, 184, 223, 234, 256, 259, 263, 268, 280, 284, 286, 292, 292, 295, 313, 317, 326, 334, 335, 339, 374, 375, 379, 387, 387, 390, 403, 404], "q = (0, 0, 3/2)": [82, 82, 106, 106, 111, 114, 114, 142, 145, 145, 158, 162, 171, 171, 172, 172, 203, 242, 256, 256, 265, 265, 273, 285, 287, 287, 299, 299, 311, 326, 327, 327, 337, 337, 374, 374, 381, 384, 387, 387, 399, 401]}, "dispersion_cm-1": {"(ζ, 0, 0)": {"ζ = 0": [0, 0, 0, 105, 105, 128, 134, 134, 148, 148, 161, 173, 185, 185, 202, 202, 223, 225, 261, 261, 262, 262, 284, 284, 285, 292, 295, 295, 308, 325, 326, 326, 334, 334, 367, 380, 380, 387, 387, 392, 406, 406], "ζ = 3/4*": [62, 76, 83, 95, 107, 120, 131, 138, 153, 155, 156, 164, 173, 175, 180, 195, 211, 241, 254, 256, 267, 271, 279, 284, 288, 288, 293, 297, 311, 320, 326, 330, 338, 340, 373, 376, 378, 387, 388, 389, 402, 403], "ζ = 3/2": [72, 79, 82, 96, 98, 118, 118, 144, 144, 160, 164, 170, 174, 175, 179, 184, 223, 234, 256, 259, 263, 268, 280, 284, 286, 292, 292, 295, 313, 317, 326, 334, 335, 339, 374, 375, 379, 387, 387, 390, 403, 404]}, "(ζ, ζ, 0)": {"ζ = 0": [0, 0, 0, 105, 105, 128, 134, 134, 148, 148, 161, 173, 185, 185, 202, 202, 223, 225, 261, 261, 262, 262, 284, 284, 285, 292, 295, 295, 308, 325, 326, 326, 334, 334, 367, 380, 380, 387, 387, 392, 406, 406], "ζ = 1/3*": [47, 69, 87, 94, 102, 117, 125, 140, 148, 155, 159, 164, 175, 180, 188, 196, 220, 232, 257, 259, 261, 268, 280, 285, 287, 289, 294, 296, 313, 314, 327, 334, 336, 339, 372, 376, 379, 387, 388, 390, 403, 405], "ζ = 1/2": [72, 79, 82, 96, 98, 118, 118, 144, 144, 160, 164, 170, 174, 175, 179, 184, 223, 234, 256, 259, 263, 268, 280, 284, 286, 292, 292, 295, 313, 317, 326, 334, 335, 339, 374, 375, 379, 387, 387, 390, 403, 404]}, "(0, 0, ζ)": {"ζ = 0": [0, 0, 0, 105, 105, 128, 134, 134, 148, 148, 161, 173, 185, 185, 202, 202, 223, 225, 261, 261, 262, 262, 284, 284, 285, 292, 295, 295, 308, 325, 326, 326, 334, 334, 367, 380, 380, 387, 387, 392, 406, 406], "ζ = 3/4*": [54, 54, 93, 103, 103, 124, 124, 128, 156, 163, 163, 165, 176, 176, 194, 194, 213, 242, 253, 253, 274, 274, 281, 286, 286, 287, 293, 293, 311, 324, 324, 328, 338, 338, 370, 378, 378, 388, 388, 389, 403, 405], "ζ = 3/2": [82, 82, 106, 106, 111, 114, 114, 142, 145, 145, 158, 162, 171, 171, 172, 172, 203, 242, 256, 256, 265, 265, 273, 285, 287, 287, 299, 299, 311, 326, 327, 327, 337, 337, 374, 374, 381, 384, 387, 387, 399, 401]}}, "density_of_states": {"bin_width_cm-1": 25, "percent_of_modes": [0, 1, 3, 5, 6, 6, 10, 6, 3, 2, 10, 14, 5, 9, 3, 11, 5]}, "mean_frequency_cm-1": 249, "mean_frequency_by_element_cm-1": {"Mo": 197, "S": 287}, "debye_temperature_of_the_mean_frequency_K": 477, "widest_gap_cm-1": 27, "branch_groups": [{"branches": 18, "range_cm-1": [0, 245], "kinetic_energy_percent": {"Mo": 70, "S": 30}}, {"branches": 10, "range_cm-1": [252, 299], "kinetic_energy_percent": {"S": 73, "Mo": 27}}, {"branches": 6, "range_cm-1": [308, 340], "kinetic_energy_percent": {"S": 76, "Mo": 24}}, {"branches": 6, "range_cm-1": [367, 392], "kinetic_energy_percent": {"S": 86, "Mo": 14}}, {"branches": 2, "range_cm-1": [399, 407], "kinetic_energy_percent": {"S": 85, "Mo": 15}}], "zero_point_energy_meV_per_atom": 46.2, "vibrational_free_energy_meV_per_atom": {"50 K": 46, "100 K": 44, "200 K": 32, "298 K": 10, "600 K": -96, "1000 K": -294}, "vibrational_entropy_J_per_K_mol_atoms": {"50 K": 1.7, "100 K": 6.4, "200 K": 16.8, "298 K": 25.0, "600 K": 41.2, "1000 K": 53.7}, "isochoric_heat_capacity_J_per_K_mol_atoms": {"50 K": 3.7, "100 K": 10.6, "200 K": 18.9, "298 K": 21.8, "600 K": 24.1, "1000 K": 24.6}, "isochoric_specific_heat_at_298_K_J_per_g_K": 0.367, "mean_on_site_force_constant_N_per_m": {"Mo": 268, "S": 172}, "rms_displacement_along_one_axis_at_298_K_Å": {"Mo": 0.075, "S": 0.086}, "rms_displacement_along_one_axis_at_0_K_Å": {"Mo": 0.035, "S": 0.048}, "rms_displacement_by_axis_at_298_K_Å": {"Mo": {"c": 0.075, "perpendicular to c": 0.075}, "S": {"c": 0.084, "perpendicular to c": 0.087}}}, "structure": {"cell": {"a": 9.243, "c": 10.955}, "sites": [["Mo", "18f", 0.0137, 0.1743, 0.3896], ["S", "6c", 0, 0, 0.2206], ["S", "18f", 0.019, 0.3785, 0.2476]], "relaxed_in": "r²SCAN", "starting_structure": "a measured one from the Crystallography Open Database"}, "ground_state": {"method": "r²SCAN", "program": "dft", "energy_above_hull_meV_per_atom": 51, "magnetic_order": "none"}, "notes_on_the_results": {"notes": ["The zone's boundary is listed only where a wave doubles the cell. The softest mode there has 71% of its kinetic energy on Mo and 29% on S."]}, "run_times": {"this_property": ["r²SCAN single point, 64 runs: from 15 s (14 atoms, 432 k-points) to 2.1 min (28 atoms, 216 k-points) on 16 vCPUs, summing to 91 min.", "phonopy, phonon spectrum and thermal properties from given force constants (14 atoms): 2 s on 4 vCPUs (Intel Xeon).", "phonopy, phonon density of states from given force constants (14 atoms): 2 s on 4 vCPUs (Intel Xeon).", "phonopy, phonon dispersion from given force constants (14 atoms): 1 s on 4 vCPUs (Intel Xeon).", "Together these used 24 vCPU-hours."]}}